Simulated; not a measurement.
{"formula": "ScFeB4", "space_group": "Pbam", "property": "relaxed structure and formation energy", "method": {"name": "r²SCAN", "program": "dft", "known_error": "On alloys and other crystals with few anions or none in our tests, it missed measured formation enthalpies by 0.05 eV per atom and volumes by 1.5% on average."}, "notes": ["A learned potential took the relaxation's first steps, and DFT finished it. No distortion of lower symmetry was looked for, except any that an order of spins or orbitals brings, so the crystal may be unstable against one.", "The hull is built from a list of measured and predicted phases of these elements, in the same method. Most of those were relaxed by a learned potential and then loosely by DFT, which in a few left the potential's cell as it was.", "In our tests the cohesive energies of 22 transition metals missed by 0.4 eV per atom on average, and a compound carries its elements' errors in proportion.", "The states at the Fermi level are averaged over about 0.1 eV.", "A label such as B1 counts that element's sites, in the structure's order.", "Our list of phases has no other structure of this formula, so none was compared.", "r²SCAN puts the magnetic metals Cr, Fe and Co too low in energy beside many of their compounds, so one that has been made can seem unstable, most of all where that element is among its competing phases. In our tests, the formation energies of CoSb, Co₂P, Zr₂Co, HfCo₂, FeGe, FeSi and Cr₃Si lay about 0.1 to 0.2 eV per atom above measured ones, but those of Pt's alloys with Cr or Fe (CrPt₃, FePt, FePt₃ and Fe₃Pt) lay about as far below."], "structure": {"cell": {"a": 5.748, "b": 11.096, "c": 3.22}, "sites": [["Sc", "4g", 0.1286, 0.15, 0], ["Fe", "4g", 0.1344, 0.4108, 0], ["B", "4h", 0.0228, 0.6932, 0.5], ["B", "4h", 0.1136, 0.5477, 0.5], ["B", "4h", 0.1356, 0.969, 0.5], ["B", "4h", 0.2119, 0.8148, 0.5]], "relaxed_in": "r²SCAN", "before_relaxation": {"source": "a calculated one from the Materials Project", "space_group": "Pbam", "cell": {"a": 5.768, "b": 11.134, "c": 3.227}, "sites": [["Sc", "4g", 0.1284, 0.1499, 0], ["Fe", "4g", 0.1346, 0.4106, 0], ["B", "4h", 0.023, 0.6938, 0.5], ["B", "4h", 0.1139, 0.5481, 0.5], ["B", "4h", 0.1351, 0.969, 0.5], ["B", "4h", 0.2118, 0.8147, 0.5]]}}, "values": {"formation_energy_eV_per_atom": -0.638, "energy_above_hull_meV_per_atom": 0, "cohesive_energy_eV_per_atom": 6.21, "band_gap_eV": 0.0, "states_at_fermi_level_per_eV_per_atom": 0.25, "unenhanced_sommerfeld_coefficient_mJ_per_K2_per_mol_of_atoms": 0.58, "density_g_per_cm3": 4.66, "volume_Å3_per_atom": 8.56, "magnetic_order": "none", "dimensions_of_bonding": 3, "is_polar": false, "nearest_neighbours_Å": {"B–B": 1.68, "Fe–B": 2.12, "Sc–B": 2.47}, "neighbours": {"Sc": "14 B at 2.47 to 2.62 Å, 4 Fe (1 at 2.89, 1 at 2.92 and 2 at 2.98 Å) and 5 Sc (2 at 3.22, 2 at 3.63 and 1 at 3.64 Å)", "Fe": "10 B at 2.12 to 2.22 Å, 1 Fe at 2.51 Å and 4 Sc (1 at 2.89, 1 at 2.92 and 2 at 2.98 Å)", "B1": "3 B (1 at 1.70, 1 at 1.73 and 1 at 1.79 Å), 2 Fe at 2.18 Å and 4 Sc (2 at 2.53 and 2 at 2.62 Å)", "B2": "3 B (1 at 1.68, 1 at 1.69 and 1 at 1.70 Å), 4 Fe (2 at 2.20 and 2 at 2.22 Å) and 2 Sc at 2.47 Å", "B3": "3 B (1 at 1.69, 1 at 1.70 and 1 at 1.77 Å), 2 Fe at 2.18 Å and 4 Sc (2 at 2.57 and 2 at 2.58 Å)", "B4": "3 B (1 at 1.73, 1 at 1.77 and 1 at 1.79 Å), 2 Fe at 2.12 Å and 4 Sc (2 at 2.56 and 2 at 2.60 Å)"}, "lowest_mixture_of_other_formulas": [{"formula": "Sc2FeB6", "space_group": "Pbam", "share_of_atoms": 0.75, "formation_energy_eV_per_atom": -0.764, "structure_is_from": "OQMD"}, {"formula": "FeB", "space_group": "Cmcm", "share_of_atoms": 0.167, "formation_energy_eV_per_atom": -0.265, "structure_is_from": "the Materials Project"}, {"formula": "B", "share_of_atoms": 0.083}], "energy_above_that_mixture_meV_per_atom": -21}, "notes_on_the_results": {"notes": ["The formation energy is relative to hcp Sc (ferromagnetic in r²SCAN, unlike the real metal; the moments lower it by about 40 meV per atom), ferromagnetic bcc Fe and α-rhombohedral B.", "The relaxed crystal is itself among the listed phases, one from the Materials Project, and the Materials Project or the COD lists a sample in its space group.", "This is the lowest state found from 15 collinear starts. With the two compared states relaxed and with the full k-points, this state lies 28 meV per Fe below parallel spins."]}, "run_times": {"relaxation_and_ground_state": ["The learned potential PET-OMat, first guess at the structure, which DFT may not use (24 atoms): 9 s on 4 vCPUs (AMD EPYC).", "r²SCAN single point (24 atoms, 40 k-points, spin-polarised): 2.8 min on 4 vCPUs (AMD EPYC).", "r²SCAN single point, 21 runs: from 4 s (24 atoms, 224 k-points, light settings) to 5.4 min (24 atoms, 216 k-points, spin-polarised, light settings) on 16 vCPUs, summing to 34 min.", "r²SCAN relaxation (24 atoms, 180 k-points, 6 steps): 1.8 min on 4 vCPUs (Intel Xeon 6975P-C).", "r²SCAN relaxation (24 atoms, 180 k-points, spin-polarised, 9 steps): 96 s on 16 vCPUs (AMD EPYC).", "r²SCAN single point with band energies (24 atoms, 216 k-points, bands at 203 k-points): 4 s on one H100 GPU.", "Together these used 9.9 vCPU-hours and 4 s of an H100."]}}